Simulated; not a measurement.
{"formula": "TlVCl4", "space_group": "I4_1/amd", "property": "magnetic ground state among collinear orders", "method": {"name": "r²SCAN+U+rVV10 (U = 1 eV on V)", "program": "dft", "known_error": "On oxides and halides with a U in our tests, it told rightly whether a magnet has a net moment or is an antiferromagnet in 158 of 184, missed measured ordered moments by 0.3 μB on average, and gave an order to 10 of 11 that really have none. Its competing phases and elements may have used any of our builds. Put on one zero, their energies agreed within 0.13 meV per atom in nine of ten, but about one magnetic run in fifty ended in another state."}, "notes": ["The moments are spins alone, and a site's is that within a sphere whose radius is about 0.4 of its atom's shortest bond.", "The values with spin–orbit coupling rest on a further run, with no atom moved and the spins started along c. All the others leave it out.", "In our tests on five chlorides and bromides, the gap in r²SCAN with a U was up to 1.5 eV too narrow."], "caution": "Some of these results are doubtful; see the notes after them.", "structure": {"origin_choice": 2, "cell": {"a": 9.773, "c": 8.25}, "sites": [["Tl", "4a", 0, 0.75, 0.125], ["V", "4b", 0, 0.25, 0.375], ["Cl", "16h", 0, 0.0687, 0.2096]], "relaxed_in": "r²SCAN+U+rVV10 (U = 1 eV on V)", "starting_structure": "a calculated one from the Alexandria database"}, "values": {"magnetic_order": "antiferromagnetic", "kind_of_order_is_decided_in_this_method": false, "net_moment_μB_per_formula_unit": 0.0, "site_moments_μB": {"V": [1.66, -1.66]}, "with_spin_orbit": {"sizes_of_spin_moments_μB": {"V": 1.66}}, "without_it_on_the_same_k_points": {"sizes_of_spin_moments_μB": {"V": 1.66}}, "list_of_orders": [{"order": "the ground state's order (spins opposed in all of the V–V pairs at 5.30 Å)", "energy_meV_per_magnetic_atom": -0.4}, {"order": "spins opposed in 1/4 of the V–V pairs at 5.30 Å", "energy_meV_per_magnetic_atom": -0.2}, {"order": "spins opposed in half of the V–V pairs at 5.30 Å", "energy_meV_per_magnetic_atom": -0.1}, {"order": "spins opposed in 3/4 of the V–V pairs at 5.30 Å", "energy_meV_per_magnetic_atom": -0.1}, {"order": "parallel spins", "energy_meV_per_magnetic_atom": 0}]}, "ground_state": {"method": "r²SCAN+U+rVV10", "program": "dft", "energy_above_hull_meV_per_atom": 122}, "notes_on_the_results": {"notes": ["By their coarse meshes of k-points, the list's energies can be several meV off.", "The lowest orders that were compared lie within 1 meV per magnetic atom of each other, so in this method the crystal would order only below about 10 K, if at all, unless other pairs of spins couple more strongly.", "The magnetic order is undecided, since the lowest states are too close to rank with confidence. One of them has a net moment of 2.0 μB per formula unit, and the values are for another. Spins are opposed in all of the V–V pairs at 5.30 Å. The spins form alternating (110) layers, 3.5 Å apart.", "This is the lowest state found from six collinear starts. The list's distances and energies, per V, are from rougher runs with fewer k-points, on the structure relaxed from parallel spins. With the full k-points, and relaxed only where that promised a gain, this state lies 0.4 meV per V below parallel spins. Relaxing this order promised next to no gain, so its structure is the one to which the parallel start relaxed. The gap depends on the order: in r²SCAN+U+rVV10 and on the same k-points, another state, with a net moment of 2.0 μB per formula unit, has a gap that is 0.25 eV narrower. In the rougher runs, an opposed order at −0.2 meV per V has a gap in r²SCAN+U+rVV10 that is 0.35 eV wider than parallel spins'. The list leaves out the state without moments, which lies at +1928.", "The electrons with a U may settle in several states, and this is the lowest that a search found in this cell."]}}